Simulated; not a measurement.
{"formula": "Cu2CdSiSe2S2", "space_group": "C2", "property": "core-level binding energy in X-ray photoemission", "of": {"line": "Si 2p3/2"}, "method": {"name": "HSE06 without the valence electrons' spin–orbit coupling, with a core electron taken out of one atom in a supercell of 48 atoms, and the valence electrons relaxed (ΔSCF)", "program": "dft", "known_error": "In our tests without moments, this calculation in HSE06 missed 25 measured lines of B to Ti by 0.45 eV on average, mostly on the low side."}, "notes": ["The hole leaves the supercell charged. The DFT code adds 0.28 eV for its periodic images, with the electrons' permittivity of 7.4 to 7.7 that it gives in r²SCAN.", "Counted from the valence band's top, an energy tells as much of that top as of the atom's charge, and a spectrum that is counted from the Fermi level would lie higher.", "The energies are the calculation's own, with no measured line to set their scale. In the supercell, the DFT code's search for a lower state of the electrons was off. Satellites, vibrations and surfaces are left out.", "The remaining notes are on the crystal's structure and ground state.", "r²SCAN puts Cu's and Ag's filled d levels too high, so such a compound's gap is typically 0.6 to 1.1 eV too narrow, and can close."], "values": {"binding_energy_from_the_valence_band_top_eV": 100.58, "counted_from": "the valence band's top"}, "structure": {"cell": {"a": 11.878, "b": 5.59, "c": 5.598, "beta": 117.18}, "sites": [["Cu", "4c", 0.2504, 0, 0.2791], ["Cd", "2a", 0, 0.4972, 0], ["Si", "2b", 0, 0.018, 0.5], ["Se", "4c", 0.1342, 0.7866, 0.8546], ["S", "4c", 0.1269, 0.2277, 0.4059]], "relaxed_in": "r²SCAN", "starting_structure": "a calculated one from the Open Quantum Materials Database"}, "ground_state": {"method": "r²SCAN", "program": "dft", "energy_above_hull_meV_per_atom": 12, "magnetic_order": "none"}, "notes_on_the_results": {"notes": ["The same calculation in plain r²SCAN gives 102.70 eV. Part of that difference is the core's own, and alike in all of the element's crystals."]}, "run_times": {"this_property": ["HSE06 single point (8 atoms, 48 k-points): 12 s on 16 vCPUs (AMD EPYC).", "r²SCAN DFPT permittivity and Born charges with their ground state (8 atoms, 200 k-points, 8×8×8 k-mesh for the density and further k-points of its own for the field's response): 2.7 min on 16 vCPUs (Intel Xeon).", "pydefect, image-charge correction: 2 s on 4 vCPUs (AMD EPYC).", "HSE06 ΔSCF core-level binding energy from a ground state and a spin-polarised core-hole run (48 atoms, 8 k-points): 37 min on 32 vCPUs (Intel Xeon).", "r²SCAN single point (8 atoms, 48 k-points): 16 s on 4 vCPUs (Intel Xeon).", "r²SCAN ΔSCF core-level binding energy from a ground state and a spin-polarised core-hole run (48 atoms, 8 k-points): 1.9 min on 16 vCPUs (Intel Xeon).", "Together these used 21 vCPU-hours."]}}